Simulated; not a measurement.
{"formula": "MoC", "space_group": "P6_3/mmc", "property": "the elastic constants, and the bulk, shear and Young's moduli", "method": {"name": "small strains, starting from the crystal as relaxed in PBE+D3", "program": "our DFT code", "run_in": "PBE+D3", "as_run": ["Our DFT code strained the relaxed crystal, in PBE+D3."], "in_general": "The cell is strained slightly along each independent direction, its atoms are relaxed, and the elastic constants are read from the stresses, in the ground state's own method and magnetic order. The moduli are Hill's means for a dense polycrystal at 0 K. They say how a perfect crystal gives at first, and nothing of when it yields or breaks. Our DFT code, VASP or ABINIT gives the forces and stresses, and our own scripts fit the constants to them. Outside our DFT code they also relax the atoms, and they correct VASP's stress for its cutoff."}, "notes": ["Our DFT code strained the relaxed crystal, in PBE+D3."], "structure": {"cell": {"a": 2.981, "c": 10.68}, "sites": [["Mo", "4f", "1/3", "2/3", 0.6203], ["C", "2a", 0, 0, 0], ["C", "2c", "1/3", "2/3", 0.25]], "relaxed_in": "PBE+D3", "starting_structure": "a calculated one from the Materials Project"}, "values": {"bulk_modulus_in_GPa": 350, "shear_modulus_in_GPa": 143, "Young's_modulus_in_GPa": 378}, "notes_on_the_results": {"notes": ["Elastic constants in GPa (atoms relaxed under strains of about 2%, x along a and y in the plane of a and b): C₁₁ = 525, C₁₂ = 170, C₁₃ = 330, C₃₃ = 489, C₄₄ = 190.", "A polycrystal, by Hill's mean: bulk modulus 350 GPa, shear modulus 143 GPa, Young's modulus 378 GPa, Poisson's ratio 0.32."]}, "run_times": {"this_calculation": ["Our DFT code, PBE+D3 relaxation in a fixed cell for the elastic constants, 4 runs (8 atoms, 3,703 k-points): from 16 s (3 steps) to 97 s (6 steps) on 16 vCPUs, summing to 3.1 min."]}}